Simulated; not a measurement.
{"formula": "AgAlCr4S8", "space_group": "F-43m", "property": "effective masses", "method": {"name": "r²SCAN without spin–orbit coupling or phonons, as the bare bands' conductivity masses, averaged over each edge's carriers at 300 K", "program": "The DFT code and BoltzTraP2 26.3.1", "known_error": "We have no test on magnets or on bands as narrow as its holes', whose masses depend strongly on the functional, and whose real carriers often hop as small polarons."}, "notes": ["The distance to the next band is the least at one k-point, among the states within 0.1 eV of the edge.", "The masses are averaged over magnetic domains.", "The moments are held in their order, which a real crystal may have lost at 300 K. Another order, even of nearly the same energy, can halve or double a heavy mass.", "The remaining notes are on the crystal's structure and ground state.", "r²SCAN can choose the wrong magnetic order, or give one to a crystal that really has none."], "caution": "The crystal's structure or ground state is in some doubt; see the notes after the results.", "structure": {"cell": {"a": 10.09}, "sites": [["Ag", "4a", 0, 0, 0], ["Al", "4c", 0.25, 0.25, 0.25], ["Cr", "16e", 0.628, 0.628, 0.628], ["S", "16e", 0.3816, 0.3816, 0.3816], ["S", "16e", 0.8607, 0.8607, 0.8607]], "relaxed_in": "r²SCAN", "starting_structure": "a calculated one from the Materials Project"}, "values": {"electron_mass_mₑ": 0.91, "electron_density_of_states_mass_mₑ": 1.1, "effective_density_of_conduction_states_at_300_K_per_cm3": 2.8e+19, "distance_to_the_next_conduction_band_of_its_spin_eV": 0.0, "hole_mass_mₑ": 3.1, "hole_density_of_states_mass_mₑ": 6.9, "effective_density_of_valence_states_at_300_K_per_cm3": 4.6e+20, "distance_to_the_next_valence_band_of_its_spin_eV": 0.0}, "ground_state": {"method": "r²SCAN", "program": "dft", "energy_above_hull_meV_per_atom": 0, "magnetic_order": "antiferromagnetic"}, "notes_on_the_results": {"notes": ["The magnetic cell is twice as large as the crystal's primitive cell. That folds the bands, so the next band can be the same one, brought from another wavevector.", "The remaining notes are on the crystal's structure and ground state.", "In its magnetic order, a distortion strains the crystal by up to 0.2%, which is averaged out in the structure that is given.", "Without a U, the gap in r²SCAN of a compound with moments on an open d shell can be several times too narrow."]}, "run_times": {"this_property": ["r²SCAN single point with band energies, 6 runs (28 atoms, 108 k-points, spin-polarised): from 40 s (bands at 18 k-points) to 3.5 min (bands at 320 k-points) on 16 vCPUs (AMD EPYC), summing to 13 min.", "BoltzTraP2, band interpolation and Boltzmann transport (28 atoms, 24 bands, 374 irreducible k-points): 11 s on 4 vCPUs (AMD EPYC).", "Together these used 3.5 vCPU-hours."]}}